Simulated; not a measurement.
{"formula": "CaLaNi2P2", "space_group": "P-3m1", "property": "plasma frequency and Fermi velocity", "method": {"name": "r²SCAN", "program": "The DFT code and BoltzTraP2 26.3.1", "known_error": "In our tests on 28 metals, its plasma frequencies missed the measured ones by 13% in the median and were mostly too high, most of all in the magnets Fe and FeSn, at 1.7 and 2.6 times the measured."}, "notes": ["BoltzTraP2 interpolated the bands from 556 irreducible k-points. The sums over the Fermi surface are at 300 K, without spin–orbit coupling. The plasma frequency is Drude's, unscreened. All electrons are taken to have one mean free path λ, which isn't calculated. Correlations that make electrons heavier are left out."], "structure": {"cell": {"a": 3.928, "c": 8.271}, "sites": [["Ca", "1a", 0, 0, 0], ["La", "1b", 0, 0, 0.5], ["Ni", "2d", "1/3", "2/3", 0.2494], ["P", "2d", "1/3", "2/3", 0.7562]], "relaxed_in": "r²SCAN", "starting_structure": "a calculated one from the Alexandria database"}, "values": {"plasma_frequency_eV": 3.61, "rms_fermi_velocity_1e5_m_per_s": 5.26, "resistivity_times_mean_free_path_1e-16_ohm_m2": 21.3, "lowest_plasma_frequency_eV": 0.72, "highest_plasma_frequency_eV": 4.39, "resistivity_times_mean_free_path_along_best_axis_1e-16_ohm_m2": 14.5, "resistivity_times_mean_free_path_along_worst_axis_1e-16_ohm_m2": 365}, "ground_state": {"method": "r²SCAN", "program": "dft", "energy_above_hull_meV_per_atom": 0, "magnetic_order": "none"}, "notes_on_the_results": {"notes": ["The plasma frequency is 4.39 eV in the ab plane and 0.72 along c, with a root mean square of 3.61. On their own k-mesh, these sums have 0.33 states per eV and atom at the Fermi level.", "The resistivity times λ is 14.5 × 10⁻¹⁶ Ω m² in the ab plane and 365 along c, with a harmonic mean of 21.3."]}, "run_times": {"this_property": ["r²SCAN single point with band energies, 2 runs (6 atoms, 500 k-points): 14 s (bands at 100 k-points) and 18 s (bands at 202 k-points) on 4 vCPUs (AMD EPYC).", "r²SCAN single point with band energies, 3 runs (6 atoms, 500 k-points): from 9 s (bands at 320 k-points) to 13 s (bands at 556 k-points) on 16 vCPUs (AMD EPYC), summing to 32 s.", "BoltzTraP2, band interpolation and Boltzmann transport, 3 runs (6 atoms, 5 bands): from 6 s (100 irreducible k-points) to 6 s (556 irreducible k-points) on 4 vCPUs (AMD EPYC), summing to 18 s.", "Together these used 12 vCPU-minutes."]}}